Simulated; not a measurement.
{"material": "amorphous Si₅₅B₂₃Al₂₂ oxide", "family": "silicate glasses and oxynitrides", "design": {"base": "Si", "second": "Al", "second_percent": 22, "third": "B", "third_percent": 23, "fourth": null, "fourth_percent": 0, "nitrogen": 0}, "nominal_atomic_percent": {"Al": 7.93, "B": 8.29, "O": 63.96, "Si": 19.82}, "method": "One cell of this glass, which learned potentials quenched from the melt and DFT then relaxed. One cell's values scatter about the glass's. Springs kept the hot anions from pairing. So fast a quench leaves more disorder than a real glass has, and the composition may really crystallise or unmix. VASP then calculated the cells in r²SCAN+rVV10 at one k-point, without spin. A cell counts as relaxed if no force is over 0.15 eV/Å. A learned potential proposes how the ions follow a strain or a field, and directions in which it slides are pinned. That can leave one cell's modulus a fifth too high. The moduli are Voigt's averages, an upper bound. Neighbours are counted within 1.32 times the cation's usual distance to its three nearest anions, and their means are over the cations. The mean bond length averages each kind of bond's median. The formation energy is from the elements' crystals and molecules, whose runs had their own cutoff and k-meshes, with no correction. The electrons' responses are plain r²SCAN's. The spectrum is of independent electrons on a finer mesh, with the empty bands raised by HSE06's shift. Tauc's line is fitted where α is 30,000 to 200,000 per cm, and no gap is given where it ends well below the cells' lowest transitions. The index is at 633 nm, from ε∞ in a finite field, with that spectrum's dispersion.", "check_against_measurements": {"summary": "Against measurements on dense films and bulk glasses of oxides and oxynitrides, this method's mean error, and its root-mean-square error in a change, were: density 1% low and 5% (45 cases); Young's modulus 18% low and 21% (29 cases); index 1% high and 3% (34 cases); dielectric constant κ 3% low and 37% (76 cases); Tauc gap 13% low and 23% (31 cases, and 1 with no value). Over amorphous materials of all sorts, they were 1% high and 2% for 50 bond lengths, and 1% high and 13% for 53 coordination numbers. No formation energy or thermal conductivity was compared.", "properties": {"density": {"bar": "met", "least_change_taken_as_resolved": "12%"}, "Young's modulus": {"bar": "missed, with an error in a change of 21% (23% among films), against a bar of 11% and 64% for predicting no change", "least_change_taken_as_resolved": "26%"}, "refractive index": {"bar": "missed, with an error in a change of 4.1% among films, against a bar of 3.5% and 19% for predicting no change", "least_change_taken_as_resolved": "7%"}, "dielectric constant κ": {"bar": "missed, with an error in a change of 37% (45% among films), against a bar of 15% and 90% for predicting no change", "least_change_taken_as_resolved": "57%"}, "Tauc gap": {"bar": "missed, with an error in a change of 23%, against a bar of 9% and 39% for predicting no change", "least_change_taken_as_resolved": "26%"}, "mean bond length": {"bar": "missed, with an error in a change of 2.7% among films, against a bar of 2% and 22% for predicting no change", "least_change_taken_as_resolved": "4%"}, "mean coordination number": {"bar": "missed, with an error in a change of 13% (15% among films), against a bar of 10% and 69% for predicting no change", "least_change_taken_as_resolved": "17%"}}}, "atoms_in_the_cell": {"Al": 8, "B": 8, "O": 62, "Si": 19}, "density_g_per_cm3": 2.2, "youngs_modulus_gpa": 60.816, "mean_coordination": 3.829, "mean_bond_length_angstrom": 1.605, "formation_energy_ev_per_atom": -2.91, "bulk_modulus_gpa": 41.521, "shear_modulus_gpa": 24.213, "failures": [], "structure_from_the_learned_potential": {"cubic_cell_side_angstrom": 11.143, "positions_angstrom": {"Al": [[0.688, 10.445, 4.156], [8.853, 2.001, 0.36], [0.278, 7.584, 4.979], [9.194, 6.988, 7.18], [7.039, 3.829, 9.219], [5.18, 5.641, 9.924], [8.931, 1.912, 8.763], [4.21, 11.135, 7.732]], "B": [[1.862, 0.855, 5.996], [10.668, 4.088, 1.418], [1.943, 5.233, 4.227], [9.651, 10.67, 9.983], [6.363, 1.589, 1.061], [9.973, 5.96, 3.12], [0.066, 9.069, 8.613], [5.234, 5.678, 3.717]], "O": [[5.038, 9.608, 10.271], [10.295, 9.89, 3.618], [3.983, 10.039, 1.452], [0.323, 5.259, 9.256], [0.443, 7.22, 0.046], [10.291, 2.931, 8.481], [10.456, 5.317, 2.07], [7.342, 1.387, 5.777], [0.792, 0.615, 5.264], [2.673, 8.328, 10.412], [1.259, 9.089, 5.222], [10.749, 7.776, 8.806], [2.258, 2.059, 6.412], [8.37, 0.453, 7.972], [6.968, 5.56, 9.512], [8.006, 2.773, 10.152], [2.012, 5.183, 2.87], [8.661, 9.884, 10.479], [9.729, 3.172, 1.245], [1.867, 10.546, 2.913], [3.316, 8.13, 6.217], [5.758, 8.453, 5.341], [2.15, 8.156, 1.834], [7.776, 6.877, 5.858], [2.592, 5.901, 0.449], [10.694, 10.174, 9.23], [3.583, 9.541, 8.248], [7.997, 8.514, 3.851], [4.63, 7.126, 9.255], [1.112, 9.222, 7.763], [7.273, 7.72, 10.924], [6.571, 6.006, 3.762], [10.198, 7.809, 6.102], [7.634, 1.193, 1.254], [4.837, 4.642, 2.972], [3.78, 8.89, 3.741], [0.794, 3.912, 0.931], [0.659, 4.238, 6.836], [3.375, 3.541, 1.192], [6.634, 9.731, 1.2], [5.979, 2.856, 1.423], [5.28, 5.197, 0.425], [1.303, 6.244, 4.839], [7.64, 3.062, 7.766], [8.125, 7.642, 8.39], [7.862, 9.777, 6.118], [7.368, 4.135, 5.419], [3.169, 4.04, 7.595], [5.424, 0.789, 0.449], [9.506, 5.321, 7.527], [2.756, 10.916, 6.443], [5.225, 3.924, 9.106], [4.057, 1.565, 8.455], [2.463, 4.186, 4.951], [9.644, 0.893, 10.27], [5.815, 10.957, 7.199], [9.136, 5.416, 4.039], [10.374, 7.332, 3.364], [5.34, 2.979, 6.611], [9.321, 6.235, 10.372], [4.33, 6.408, 4.442], [9.057, 8.677, 1.534]], "Si": [[10.728, 4.394, 8.036], [2.921, 9.44, 2.486], [4.284, 7.957, 4.932], [5.269, 10.331, 0.559], [7.894, 9.046, 0.476], [2.087, 3.675, 6.427], [7.35, 8.476, 5.323], [2.178, 4.612, 1.382], [10.831, 6.584, 9.925], [6.927, 2.856, 6.311], [4.008, 8.591, 9.521], [4.903, 4.04, 1.464], [7.721, 5.564, 4.789], [4.393, 3.042, 7.945], [7.345, 0.048, 6.799], [7.957, 6.857, 9.752], [9.404, 8.703, 3.091], [2.002, 7.41, 0.418], [2.239, 9.283, 6.625]]}}, "structure_relaxed_by_dft": {"cubic_cell_side_angstrom": 11.132, "positions_angstrom": {"Al": [[0.683, 10.448, 4.156], [8.851, 1.994, 0.374], [0.286, 7.595, 4.98], [9.197, 6.993, 7.186], [7.035, 3.82, 9.221], [5.172, 5.63, 9.908], [8.921, 1.904, 8.771], [4.195, 11.13, 7.724]], "B": [[1.881, 0.869, 5.98], [10.652, 4.095, 1.421], [1.96, 5.25, 4.213], [9.628, 10.651, 9.968], [6.364, 1.585, 1.055], [9.965, 5.97, 3.124], [0.054, 9.052, 8.59], [5.229, 5.667, 3.709]], "O": [[5.031, 9.604, 10.239], [10.274, 9.909, 3.611], [3.976, 10.016, 1.438], [0.333, 5.246, 9.246], [0.436, 7.226, 0.036], [10.276, 2.925, 8.476], [10.445, 5.332, 2.068], [7.334, 1.371, 5.776], [0.8, 0.632, 5.259], [2.67, 8.322, 10.391], [1.261, 9.097, 5.221], [10.723, 7.753, 8.777], [2.296, 2.072, 6.383], [8.355, 0.448, 7.987], [6.956, 5.549, 9.501], [8.0, 2.766, 10.157], [2.031, 5.186, 2.854], [8.636, 9.863, 10.459], [9.707, 3.181, 1.256], [1.853, 10.532, 2.904], [3.304, 8.102, 6.209], [5.751, 8.432, 5.339], [2.156, 8.14, 1.83], [7.77, 6.864, 5.869], [2.584, 5.896, 0.426], [10.665, 10.153, 9.206], [3.566, 9.526, 8.22], [7.991, 8.498, 3.858], [4.624, 7.113, 9.231], [1.109, 9.194, 7.753], [7.258, 7.698, 10.927], [6.567, 5.995, 3.769], [10.182, 7.813, 6.09], [7.634, 1.18, 1.265], [4.843, 4.624, 2.966], [3.776, 8.896, 3.742], [0.79, 3.912, 0.934], [0.662, 4.214, 6.82], [3.376, 3.539, 1.171], [6.614, 9.712, 1.202], [5.983, 2.857, 1.404], [5.278, 5.209, 0.426], [1.304, 6.258, 4.816], [7.632, 3.048, 7.771], [8.105, 7.631, 8.382], [7.853, 9.758, 6.13], [7.366, 4.123, 5.424], [3.172, 4.052, 7.598], [5.422, 0.786, 0.434], [9.511, 5.322, 7.514], [2.765, 10.913, 6.438], [5.224, 3.913, 9.108], [4.037, 1.559, 8.466], [2.491, 4.211, 4.948], [9.629, 0.883, 10.272], [5.805, 10.943, 7.216], [9.132, 5.423, 4.045], [10.367, 7.344, 3.371], [5.332, 2.966, 6.617], [9.308, 6.22, 10.355], [4.316, 6.4, 4.422], [9.043, 8.674, 1.536]], "Si": [[10.725, 4.383, 8.027], [2.916, 9.432, 2.481], [4.275, 7.946, 4.922], [5.258, 10.319, 0.546], [7.878, 9.032, 0.478], [2.105, 3.685, 6.416], [7.343, 8.458, 5.331], [2.179, 4.61, 1.368], [10.82, 6.571, 9.909], [6.922, 2.843, 6.312], [4.002, 8.579, 9.497], [4.905, 4.037, 1.454], [7.717, 5.555, 4.795], [4.383, 3.035, 7.953], [7.336, 0.039, 6.808], [7.94, 6.845, 9.747], [9.392, 8.709, 3.093], [1.996, 7.408, 0.41], [2.252, 9.278, 6.634]]}}, "run_times": ["melt and quench on the learned potential PET-MAD-S 1.6 (with VASP's single points, to correct its pressure), 6 runs (97 to 100 atoms): 4,349 to 8,444 s each on 4 vCPUs (AMD EPYC).", "r²SCAN+rVV10 relaxation in VASP, 6 runs (97 to 100 atoms): 252 to 565 s each on 16 vCPUs (AMD EPYC, Intel Xeon).", "r²SCAN response to a field in VASP, 4 runs (97 to 100 atoms): 727 to 1,566 s each on 16 vCPUs (AMD EPYC, Intel Xeon).", "r²SCAN response to a field in VASP (again, by damped steps, as the Born charges had missed their sum rule), 3 runs (100 atoms): 1,271 to 2,083 s each on 16 vCPUs (AMD EPYC, Intel Xeon).", "r²SCAN+rVV10 force constants in VASP, 4 runs (97 to 100 atoms): 395 to 726 s each on 16 vCPUs (AMD EPYC, Intel Xeon).", "r²SCAN+rVV10 elastic constants in VASP, 6 runs (97 to 100 atoms): 654 to 1,233 s each on 16 vCPUs (AMD EPYC).", "HSE06 levels in VASP, 4 runs (97 to 100 atoms): 77 to 182 s each on 16 vCPUs (AMD EPYC, Intel Xeon).", "r²SCAN optical spectrum in VASP, 4 runs (97 to 100 atoms): 360 to 509 s each on 16 vCPUs (AMD EPYC, Intel Xeon)."]}